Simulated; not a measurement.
{"formula": "CrF3", "space_group": "R-3", "property": "effective masses", "method": {"name": "r²SCAN+U+rVV10 without spin–orbit coupling or phonons, as the bare bands' conductivity masses, averaged over each edge's carriers at 300 K", "program": "The DFT code and BoltzTraP2 26.3.1"}, "notes": ["A carrier's mass is the harmonic mean over directions.", "The distance to the next band is the least at one k-point, among the states within 0.1 eV of the edge.", "A density-of-states mass is that of one band with both spins which would hold as many carriers.", "The moments are held in their order, which a real crystal may have lost at 300 K. Another order, even of nearly the same energy, can halve or double a heavy mass.", "Values are capped at 50 mₑ. A heavier mass is only rough, and the interpolation's noise can make it far too light.", "These masses can depend strongly on the U, and with the same U two codes differed by a quarter in one of our tests. Real carriers in such a crystal may hop as small polarons, which are left out.", "Coordinates of k are in the reciprocal axes of the conventional cell.", "The remaining notes are on the crystal's structure and ground state.", "In our tests on five chlorides and bromides, the gap in r²SCAN with a U was up to 1.5 eV too narrow. We have tested no fluoride, whose gap may be several eV too narrow.", "r²SCAN+U+rVV10 can choose the wrong magnetic order, or give one to a crystal that really has none."], "caution": "Some of these results are doubtful; see the notes after them.", "structure": {"cell": {"a": 5.105, "c": 13.183}, "sites": [["Cr", "6c", 0, 0, 0.1672], ["F", "18f", 0.0008, 0.362, 0.5764]], "relaxed_in": "r²SCAN+U+rVV10 (U = 1 eV on Cr)", "starting_structure": "a calculated one from the Open Quantum Materials Database"}, "values": {"electron_mass_mₑ": 6.3, "electron_masses_by_direction_mₑ": {"in the ab plane": 4.2, "along c": "over 50"}, "electron_density_of_states_mass_mₑ": 11, "effective_density_of_conduction_states_at_300_K_per_cm3": 9.2e+20, "conduction_bottom_at": "near k = (0.69, −0.34, 0.02)", "distance_to_the_next_conduction_band_of_its_spin_eV": 0.07, "distance_to_the_conduction_bottom_of_the_other_spin_eV": 0.85, "hole_mass_mₑ": 22, "hole_masses_by_direction_mₑ": {"in the ab plane": 16, "along c": "over 50"}, "hole_density_of_states_mass_mₑ": 25, "effective_density_of_valence_states_at_300_K_per_cm3": 3.1e+21, "valence_top_at": "zone-boundary point k = (0.5, 0, 0.5)", "distance_to_the_next_valence_band_of_its_spin_eV": 0.01, "distance_to_the_valence_top_of_the_other_spin_eV": 2.34}, "ground_state": {"method": "r²SCAN+U+rVV10", "program": "dft", "energy_above_hull_meV_per_atom": 101, "magnetic_order": "ferromagnetic", "kind_of_order_is_decided_in_this_method": false}, "notes_on_the_results": {"notes": ["Electrons, whose edge lies at a point near k = (0.69, −0.34, 0.02): 4.25 mₑ in the ab plane and 150 along c, with a harmonic mean of 6.29. Their density-of-states mass, that of one band with both spins which would hold as many carriers as all their valleys do, is 11.0 mₑ. At the edge's own wavevector, the next band of its spin lies 0.35 eV higher. Among the states within 0.1 eV of the edge, that vertical distance falls to about 0.07 eV. The other spin's edge lies about 0.85 eV higher.", "The valence band comes within 0.02 eV of its top at a point near k = (0.69, −0.34, 0.02) too.", "Holes, whose edge lies at the zone-boundary point k = (0.5, 0, 0.5): 16.0 mₑ in the ab plane and 83 along c, with a harmonic mean of 21.9. Their band comes within 0.02 eV of that edge at a point near k = (0.69, −0.34, 0.02), where the gap counts as direct. Their density-of-states mass, that of one band with both spins which would hold as many carriers as all their valleys do, is 24.8 mₑ. At the edge's own wavevector, the next band of its spin lies 0.14 eV lower. Among the states within 0.1 eV of the edge, that vertical distance falls to about 0.01 eV. The other spin's edge lies about 2.34 eV lower.", "The remaining notes are on the crystal's structure and ground state.", "The crystal lies 101 meV per atom above another structure of this formula, a measured one (COD 2102652) in space group R-3c.", "The magnetic order is undecided, since the lowest states are too close to rank with confidence."], "on_the_method": {"known_error": "We have no test on magnets or on bands as narrow as its electrons' and holes', whose masses depend strongly on the functional and the U, and whose real carriers often hop as small polarons."}}, "run_times": {"this_property": ["r²SCAN+U+rVV10 single point with band energies, 5 runs (8 atoms, 8×8×8 k-mesh, spin-polarised): from 9 s (bands at 90 k-points) to 20 s (bands at 320 k-points) on 16 vCPUs (Intel Xeon), summing to 66 s.", "BoltzTraP2, band interpolation and Boltzmann transport (8 atoms, 8 bands, 354 irreducible k-points): 11 s on 4 vCPUs (AMD EPYC).", "Together these used 18 vCPU-minutes."]}}